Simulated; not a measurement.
{"formula": "MnIrCuGa", "space_group": "F-43m", "property": "Bader charges", "method": {"name": "r²SCAN, with Bader's analysis of the density", "program": "our DFT code", "known_error": "In our tests on over 100 crystals, our DFT code's and VASP's mean charges of an element differed by 0.01 e in the median, and by about 0.3 e at most, in perchlorates, where our DFT code's match a calculation with all the electrons."}, "notes": ["A Bader charge is not an oxidation state: in a salt it's usually smaller, and in an alloy it also counts how the atoms share the space.", "Our own script averages the atoms' charges, and gives any maximum of the density on a bond between two like atoms of a non-metal or metalloid to those atoms.", "Electrons between the atoms, as in an electride, count as an atom's unless the density has a maximum there.", "The values leave out spin–orbit coupling.", "The remaining notes are on the crystal's structure and ground state.", "r²SCAN can give a metal moments that are too large, or that the real one lacks, and can choose the wrong order."], "caution": "The crystal's structure or ground state is in some doubt; see the notes after the results.", "structure": {"cell": {"a": 5.988}, "sites": [["Mn", "4a", 0, 0, 0], ["Ir", "4b", 0.5, 0.5, 0.5], ["Cu", "4c", 0.25, 0.25, 0.25], ["Ga", "4d", 0.75, 0.75, 0.75]], "relaxed_in": "r²SCAN", "starting_structure": "a calculated one from the Open Quantum Materials Database"}, "values": {"mean_charges_e": {"Mn": 0.78, "Ir": -1.2, "Cu": 0.04, "Ga": 0.39}, "mean_basin_volumes_Å3": {"Mn": 10.8, "Ir": 19.8, "Cu": 11.2, "Ga": 11.9}}, "ground_state": {"method": "r²SCAN", "program": "our DFT code", "energy_above_hull_meV_per_atom": 58, "magnetic_order": "antiferromagnetic"}, "notes_on_the_results": {"notes": ["The remaining notes are on the crystal's structure and ground state.", "In its magnetic order, a distortion strains the crystal by up to 0.3%, which is averaged out in the structure that is given."]}, "run_times": {"this_property": ["Our DFT code, r²SCAN single point with Bader charges (8 atoms, 864 k-points, spin-polarised): 2.0 min on 4 vCPUs (Intel Xeon)."]}}